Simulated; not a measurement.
{"formula": "NiPd14Pt", "space_group": "Amm2", "property": "magnetocrystalline anisotropy and orbital moments", "method": {"name": "r²SCAN with spin–orbit coupling, in the projected form, by second variation, summed by tetrahedra, without the spins' canting", "program": "dft", "known_error": "On 20 ferromagnetic metals in our tests, given their measured structures and orders, it had the measured easy direction for 16 and the anisotropy constant within a factor of two for 10, but another order can reverse its sign. r²SCAN has no unique form for spins that can tilt. On 60 random magnets with small cells, in the DFT code but with smearing, older PAW data and coarser k-meshes, the spin–orbit part in its multicollinear form, which we trust less, differed from the projected form's by a median of 21%, and had the other sign for 6."}, "notes": ["The anisotropy is for 0 K, and includes the dipolar energy. We haven't tested the orbital moments against measurements.", "An element's sites are numbered as they come in the structure.", "The remaining notes are on the crystal's structure and ground state.", "r²SCAN can give a metal moments that are too large, or that the real one lacks, and can choose the wrong order."], "caution": "Some of these results are doubtful; see the notes after them.", "values": {"anisotropy_constant_MJ_per_m3": 0.089, "anisotropy_energy_meV_per_magnetic_atom": 0.13, "easy_axis": "c", "hard_axis": "b", "direction_is_clear_of_the_k_point_error": false, "spin_magnetisation_T": 0.36, "orbital_moments_μB": {"spins along c": {"Ni": 0.063, "Pd1": 0.047, "Pd2": 0.059, "Pd3": 0.049, "Pd4": 0.041, "Pd5": 0.048, "Pd6": 0.055, "Pd7": 0.039, "Pt": 0.178}, "spins along a": {"Ni": 0.067, "Pd1": 0.057, "Pd2": 0.051, "Pd3": 0.051, "Pd4": 0.049, "Pd5": 0.025, "Pd6": 0.052, "Pd7": 0.046, "Pt": 0.169}}}, "structure": {"cell": {"a": 9.051, "b": 5.494, "c": 9.534}, "sites": [["Ni", "2a", 0, 0, 0], ["Pd", "2b", 0.5, 0, 0.1648], ["Pd", "2b", 0.5, 0, 0.6648], ["Pd", "4c", 0.2476, 0, 0.8334], ["Pd", "4c", 0.2501, 0, 0.3323], ["Pd", "4d", 0, 0.2493, 0.2498], ["Pd", "4e", 0.5, 0.2493, 0.9152], ["Pd", "8f", 0.2458, 0.2483, 0.0812], ["Pt", "2a", 0, 0, 0.4989]], "relaxed_in": "r²SCAN", "starting_structure": "a calculated one from the Alexandria database"}, "ground_state": {"method": "r²SCAN", "program": "dft", "energy_above_hull_meV_per_atom": 25, "magnetic_order": "ferromagnetic"}, "notes_on_the_results": {"notes": ["Spin–orbit coupling is added to the collinear state by second variation. In r²SCAN the spin moments within atomic spheres are Ni 1.30, Pd1 0.44, Pd2 0.42, Pd3 0.42, Pd4 0.39, Pd5 0.39, Pd6 0.45, Pd7 0.41, Pt 0.50 μB. The magnetic atoms are taken to be those of Ni.", "The easiest direction comes out as c. Spins along a cost 0.132 meV per magnetic atom more, and along b, the hardest, 0.355. The barrier between the first two is K = 0.089 MJ/m³, to within about 0.115 from the k-points and how they are summed. K is too near its error, so which direction is easier isn't settled.", "In meV per magnetic atom, the energy along a less that along c is made of −0.086 from spin–orbit coupling in second variation with smearing, +0.217 from removing the smearing and +0.001 from the dipolar fields between the atoms (without a sample's shape). Half the change in each element's spin–orbit energy is Ni −0.034, Pd +1.883, Pt −1.997. That splits what two elements cause together equally between them, and would add up to the first part if second order were exact. The shares leave out what removing the smearing adds, so they are at best a rough guide to which element causes the anisotropy.", "Orbital moments are means over a site's atoms, projected on orthogonalised (Löwdin) atomic orbitals, in second variation, and positive where parallel to the atom's spin.", "The anisotropy field 2|K|/M would be 0.63 T and the hardness 0.94, but no field, magnetic hardness or energy product is given as a value, since K's sign isn't settled.", "The elements' parts nearly cancel, so second variation may be far off a self-consistent result.", "The dipolar part is summed over the spin density of the run without spin–orbit coupling. It leaves out each atom's field on itself, taking an atom to be all the points that lie nearest to it.", "In its projected form, r²SCAN sees the spin density only along the direction that is being tested, so a tilt of the spins away from that direction has no exchange field. Symmetry lets the spins cant when they lie along some of these directions. The projected form leaves out the energy of that canting, which can exceed the whole anisotropy, and reverse its sign.", "By the DFT code's own check, second variation's spin–orbit part may be off even in sign, through terms of higher order in the coupling or too coarse a k-mesh.", "The finest k-mesh has 5,292 points. The directions' energies are summed on it by tetrahedra, which have no smearing but converge more slowly with the k-mesh. The density, the spin and orbital moments and the elements' shares have a Gaussian smearing of 0.1 eV. The PAW data and the cutoff, of 627 eV, are the defaults of the DFT code."]}, "run_times": {"this_property": ["r²SCAN single point (16 atoms, 196 k-points, spin-polarised): 67 s on 16 vCPUs (Intel Xeon).", "NumPy and SciPy, dipolar sum over the spin density: 9 s on 16 vCPUs (Intel Xeon).", "r²SCAN single point with force-theorem magnetic anisotropy, continued from the converged state, 2 runs (16 atoms, 196 k-points, spin-polarised): 7.1 min (1,568-point k-mesh for the non-self-consistent bands) and 16 min (5,292-point k-mesh for the non-self-consistent bands) on 16 vCPUs (Intel Xeon).", "Together these used 6.5 vCPU-hours."]}}